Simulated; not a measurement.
{"formula": "CuMg2AlSe4", "space_group": "I-42m", "property": "point defect", "of": {"defect": "V on Mg's site"}, "method": {"name": "r²SCAN supercell at one k-point, searched from several starting structures in PBEsol, corrected for its size, and set against HSE06's band edges", "program": "VASP 6.6.1, with our DFT code for the band edges and the permittivity, and pydefect 0.10.1 for the correction", "known_error": "Twenty-nine levels of Ti to Cu, nearly all in tetrahedral semiconductors, were 0.2 eV from measured ones on average, but both in gaps of over 3.5 eV were 0.8 too high; formation energies were 0.5 eV off for Schottky and Frenkel pairs, nearly all in halides, and a like calculation of neutral oxygen vacancies was 0.8 eV off."}, "notes": ["Charges from +3 to −3 were calculated, in a supercell of 48 atoms whose images lie 10.8 Å apart. There, at one mean-value k-point, away from Γ, VASP relaxed 40 defect structures with PBEsol, and then, with r²SCAN, the best at each charge that the defect held. A relaxation stops, often at its first step in the second functional, once it is predicted to gain under 4 meV more in the first or 8 meV in the second, and that gain is counted. One that runs out of steps may have up to 50 meV left. The size correction (after Kumagai and Oba) uses a static permittivity of 7.5 to 7.7 by axis.", "The remaining notes are on the crystal's structure and ground state.", "r²SCAN puts Cu's and Ag's filled d levels too high, so such a compound's gap is typically 0.6 to 1.1 eV too narrow, and can close."], "caution": "Some of these results are doubtful; see the notes after them.", "values": {"host_band_gap_eV": 2.72, "stable_charges": [1, 0], "further_charges_may_be_stable": true, "transition_levels": [{"charges": "+1/0", "above_valence_band_eV": 1.41, "below_conduction_band_eV": 1.3}], "formation_energy_with_fermi_level_at_valence_band_top_eV": {"+3": 0.6, "+2": 0.33, "+1": -0.24, "0": 1.17, "-1": 4.11}, "formation_energy_with_fermi_level_in_mid_gap_eV": 1.12, "growth_for_these_energies": {"favours_the_defect": "most", "chemical_potentials_from_elements_at_0_K_eV": {"V": -1.42, "Mg": -2.15}, "in_equilibrium_with": ["the phases into which the crystal would decompose, in its place", "elemental Cu", "solid MgSe from the Materials Project", "solid CuAlSe₂ from the Materials Project", "solid MgAl₂Se₄ (structure by analogy)", "solid Cu₃VSe₄ from the Materials Project"]}, "unpaired_electrons": {"+1": 2, "0": 3}, "capture_of_a_carrier": {"charge_before": 0, "captures": "hole", "zero_phonon_line_eV": 1.41, "relaxation_energy_eV": 0.35, "mean_phonon_energy_meV": 24, "huang_rhys_factor": 14.5, "classical_barrier_to_nonradiative_capture_eV": 0.79, "emission_peak_if_radiative_eV": 1.06, "emission_width_at_300_K_eV": 0.33}}, "structure": {"cell": {"a": 5.767, "c": 11.493}, "sites": [["Cu", "2a", 0, 0, 0], ["Mg", "4d", 0, 0.5, 0.25], ["Al", "2b", 0, 0, 0.5], ["Se", "8i", 0.2457, 0.2457, 0.3844]], "relaxed_in": "r²SCAN", "starting_structure": "a calculated one from the Alexandria database"}, "ground_state": {"method": "r²SCAN", "program": "our DFT code", "energy_above_hull_meV_per_atom": 18, "magnetic_order": "none"}, "notes_on_the_results": {"notes": ["Aligned by the mean electrostatic potential, HSE06's valence-band top lies 0.74 eV below r²SCAN's, and its conduction-band bottom 0.04 eV above r²SCAN's, whose gap is 1.94 eV with the supercell's settings. Unless it is said below, a deep level stays put while those edges move, so its depth changes by that edge's shift.", "No negative state was found to be stable in the gap (though the crossing (0/−1) lies only 0.22 eV inside the conduction band).", "At a charge of +1, with two unpaired electrons and 88% of the atoms' spin on one V, it has 4 Se at 2.48 Å, where Mg had 4 Se at 2.56 Å. At a charge of 0, with three unpaired electrons and 96% of the atoms' spin on one V, it has 4 Se at 2.57 Å, where Mg had 4 Se at 2.56 Å.", "These energies put the crystal 18 meV per atom above its competing phases of other formulas, which is within the functional's error, so it is taken as level with them, which narrows the chemical potentials' range or fixes them.", "At a charge of 0 the defect can capture a hole from the valence-band top, which frees 1.41 eV. The atoms then move, by 3.0 amu^½ Å in mass-weighted distance, and give 0.35 eV to phonons, so the emission peaks at 1.06 eV. Of that relaxation, 0.10 eV is the correction for the cell's size, mostly for the ions' polarisation beyond it. The motion and its forces are only those within the cell. By the forces that set off that motion, the phonons' mean energy is 24 meV, and so the Huang–Rhys factor is 15. That makes the band 0.22 eV wide at half its height in the cold, and 0.33 eV at 300 K. The two states' parabolas cross 0.79 eV up, which is the classical barrier to capture without light. Any error in HSE06's gap passes into these energies. Stiff modes rule the phonons' mean energy, so the Huang–Rhys factor is a lower bound. This isn't the light of a transition within V's own d or f shells, which wasn't calculated. In our tests in GaN, this method's emission peaks were 0.15 to 0.9 eV too low.", "Where V has a partly filled d or f shell, its levels are less sure, since r²SCAN misplaces such a shell. At a charge of +3 a state with two unpaired electrons lay lowest in PBEsol, but had some of its charge in a band. So the one that was kept, with no unpaired electrons, may be an excited state, and that charge more stable than it seems.", "With the Fermi level at the valence-band top, the formation energy is 7.92 eV at a charge of −2 and 11.03 eV at −3. By these runs those charges are never stable, and in a larger cell the defect may not keep them.", "With the Fermi level less than 0.24 eV above the valence-band top its energy is below zero, so it would form until it had pushed the Fermi level back.", "At a charge of +2, where it isn't stable, the last carriers may be the band's own, which only so small a cell holds near the defect. The size correction reaches 1.8 eV, so the energy at a charge of +3 is less sure. Only the nearest neighbours are listed, so longer bonds may be left out. HSE06 often makes so wide a gap too narrow, by a few tenths of an eV or, in the widest, by over 2 eV, so levels may lie further from one edge or both than is given, and one just inside the true gap may be missed. The edges' error also passes into the formation energies of charged states, and of those with a shallow or localised carrier."]}, "run_times": {"this_property": ["Our DFT code, r²SCAN single point (8 atoms, 75 k-points): 10 s on 4 vCPUs (AMD EPYC).", "Our DFT code, HSE06 single point with band energies (8 atoms, 75 k-points, bands at 2 k-points): 40 s on 16 vCPUs (AMD EPYC).", "Our DFT code, r²SCAN single point with band energies (8 atoms, 5×5×5 k-mesh, bands at 4 k-points): 11 s on 4 vCPUs (AMD EPYC).", "Our DFT code, r²SCAN DFPT Γ-point phonons, permittivity and Born charges with their ground state (8 atoms, 75 k-points, further k-points of its own for the field's response): 34 s on 16 vCPUs (AMD EPYC).", "pydefect, finite-size charge corrections, 44 runs: 2 to 7 s each on 4 vCPUs, summing to 1.9 min.", "Its runs, timed or not, include those on the perfect crystal, and any on an element, but not those behind its hull of competing phases."]}}